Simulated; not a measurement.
{"formula": "Ba4Bi3O10", "space_group": "I4/mmm", "property": "surface energy and work function", "of": {"face": "(1 0 3)", "terminations": ["BiO, with O at 0.87 Å beneath it as cut", "BiO, with O at 0.30 Å and O at 0.87 Å beneath it as cut"]}, "method": {"name": "r²SCAN on a slab", "program": "dft", "known_error": "In our r²SCAN tests, work functions were 0.2 eV too low on average and up to 0.7 (37 faces of 16 crystals), and five elements' mean surface energies within 21% of measurement; compounds' are untested."}, "notes": ["The surface stress is rough: in our test on one face of a metal, it went from 0.8 to 1.9 N/m with the mesh and the thickness.", "The cut isn't flat, but goes round some atoms.", "The cut breaks 21.8 Ba–O (2.92 to 3.12 Å) and 6.8 Bi–O (2.19 to 2.23 Å) bonds per nm², for the two new faces together.", "The slab's two sides differ, so its energy and stress are their means, and any pair of numbers is in the order of the terminations.", "The slab is bare and stoichiometric. A learned potential (PET-OMat) chose its cut and starting positions, from which r²SCAN relaxed it, with its middle held. A reconstruction may have been missed, and no other thickness was tried.", "The values leave out spin–orbit coupling."], "caution": "The crystal's structure or ground state is in some doubt; see the notes after the results.", "structure": {"cell": {"a": 4.373, "c": 30.909}, "sites": [["Ba", "4e", 0, 0, 0.296], ["Ba", "4e", 0, 0, 0.4306], ["Bi", "2a", 0, 0, 0], ["Bi", "4e", 0, 0, 0.1427], ["O", "4c", 0, 0.5, 0], ["O", "4e", 0, 0, 0.0706], ["O", "4e", 0, 0, 0.2138], ["O", "8g", 0, 0.5, 0.1414]], "relaxed_in": "r²SCAN", "starting_structure": "a calculated one from the Alexandria database", "slab": {"atoms": 51, "thickness_A": 12.1, "surface_cell": {"a": 4.37, "b": 16.93, "gamma": 97.4}}}, "values": {"mean_surface_energy_J_per_m2": 0.54, "work_function_eV": [3.24, 4.16], "mean_tensile_surface_stress_averaged_over_directions_N_per_m": 1.1, "outer_atoms_move_out_from_slab_middle_A": [{"O": -0.46, "Bi": -0.18}, {"Bi": -0.19, "O": -0.47}]}, "ground_state": {"method": "r²SCAN", "program": "dft", "energy_above_hull_meV_per_atom": 22, "magnetic_order": "none"}, "notes_on_the_results": {"notes": ["Another cut of this face gives 0.58 J/m², as the mean of its two sides.", "The remaining notes are on the crystal's structure and ground state.", "Another structure of this formula, one built by analogy with a form of Ba₄Sn₃O₁₀, in space group P-1, lies 22 meV per atom below the crystal.", "By the formula's charges, its Bi has a partly filled s shell, so in the real crystal those ions may split into two valences and open a gap. In our tests BaBiO₃, SrBiO₃ and BiO₂ were metals with one Bi site, but had gaps in lower forms with two."]}, "run_times": {"this_property": ["The learned potential PET-OMat, first guess at the structure, which DFT may not use (17 atoms): 8 s on 4 vCPUs (AMD EPYC).", "The learned potential PET-OMat, screening and relaxations of candidate slabs, 5 runs: from 92 s (at most 112 atoms, 1 face) to 8.3 min (at most 112 atoms, 13 faces) on 16 vCPUs (AMD EPYC), summing to 24 min.", "r²SCAN relaxation in a fixed cell, 5 runs (cell with vacuum): from 21 s (17 atoms, 81 k-points, 5 steps) to 9.0 min (51 atoms, 27 k-points, 10 steps) on 16 vCPUs, summing to 22 min.", "r²SCAN single point, 9 runs: from 15 s (17 atoms, 169 k-points, cell with vacuum) to 11 min (34 atoms, 494 k-points) on 16 vCPUs (Intel Xeon), summing to 44 min.", "Together these used 24 vCPU-hours.", "These runs were for 5 cuts of its faces together."]}}